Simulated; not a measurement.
{"material": "Sr₀.₅Ca₀.₅HfO₃/LaAl₀.₂₅Sc₀.₇₅O₃ on Sr₀.₅Ca₀.₅HfO₃(001)", "family": "junctions of perovskite oxides", "design": {"substrate": "Sr0.5Ca0.5HfO3", "face": "001", "first": "Sr0.5Ca0.5HfO3", "second": "LaAl0.25Sc0.75O3"}, "junction": "Sr₀.₅Ca₀.₅HfO₃/LaAl₀.₂₅Sc₀.₇₅O₃ on Sr₀.₅Ca₀.₅HfO₃(001)", "structure": "perovskite", "substrate": "Sr₀.₅Ca₀.₅HfO₃", "face": "(001)", "method": {"program": "dft", "version": "0.2.0 for most permittivities and relaxations of superlattices", "settings": "PAW at 520 eV. Each layer is relaxed in r²SCAN as a strained bulk crystal. Its band edges are those of a dielectric-dependent hybrid, which is PBE0 with its share of exact exchange set once to the inverse of the layer's electronic permittivity in r²SCAN. r²SCAN adds the shifts from a finer k-mesh and from spin–orbit coupling. The potentials at the atoms of an r²SCAN superlattice line up the two layers, whose middles are held while the interfaces relax, and the barriers are the mean of its two interfaces'."}, "check_against_measurements": {"summary": "The barrier for holes was compared with five measured junctions (Schafranek et al., 2011; Treske et al., 2015; Baniecki et al., 2017; Kim et al., 2019; Hoffmann et al., 2026), which are too few for a verdict. Two of the five are photoemission values that their authors think 0.3 and 0.4 eV too small, and two more junctions were left out since laboratories disagree. Its mean error was 0.58 eV in a value, more than the measured values' mean size of 0.34 eV, and 0.43 eV in a change between two junctions, which beats predicting no change (0.73 eV) only through one of the five. Two barriers calculated as 1.1 eV were measured as 0.16 and 0.30 eV, and one calculated as −0.54 eV as 0.15 eV. HSE06, which hadn't been chosen beforehand, did better on the same five, with 0.37 eV in a value and 0.16 eV in a change. The barrier for electrons did worse than predicting no change, with a mean error of 1.2 eV on six junctions, whose values were derived from valence offsets and gaps, or from tunnelling fits that their authors call underestimates (Kim et al., 2017 and 2019; Cho et al., 2021). Alloys and the gaps are unchecked.", "properties": {"barrier for holes": {"bar": "missed, with too few cases, an error in a change of 0.43 eV, against a bar of 0.35 and 0.73 for predicting no change, and an error in a value of 0.58 eV, against a bar of 0.17", "least_change_taken_as_resolved": "0.75 eV"}}, "failed": {"barrier for electrons": "an error in a change of 0.83 eV, against a bar of 0.13 and 0.27 for predicting no change"}}, "warnings": "An alloy is one small ordered cell, the interfaces are undoped, and the atoms don't vibrate. Whether a layer could be grown, or would relax its strain, separate or take another structure, is untested. Each bulk layer keeps a centre of inversion, so a ferroelectric is calculated unpolarised. The superlattice's free planes can polarise. In five junctions with a titanate, barring their moves in the plane changed the r²SCAN line-up by up to 0.05 eV. Relaxed in the DFT code's r²SCAN, eleven alloys' lattice constants lay from 0.1% below to 0.8% above the interpolated ones, so an alloy's strains can be out by that much. Two B cations in equal amounts are in rock-salt order, whose gap may be far from a random alloy's. The layers share an AO plane at one interface and a BO₂ plane at the other, and the barriers are the mean of the two. Those planes leave no charge even where the cations' valences differ, so any electron gas is left out.", "definitions": "The barrier for electrons is the second layer's conduction edge less the first's, and that for holes is the first's valence edge less the second's. Of the four methods, the last is the result, and the only one that the check against measurements speaks of. The substrate only sets the lattice in the plane. Strain is positive under tension, against a lattice that in an alloy is interpolated linearly between calculated ones.", "barriers_from_the_first_layer_into_the_second_eV": {"r²SCAN": {"electrons": 0.029, "holes": -0.311}, "HSE06": {"electrons": 0.299, "holes": -0.344}, "dielectric-dependent hybrid": {"electrons": 0.178, "holes": -0.499}, "that hybrid with spin–orbit coupling": {"electrons": 0.219, "holes": -0.47}}, "calculated_alignment": "staggered (type II)", "layers": [{"material": "Sr₀.₅Ca₀.₅HfO₃", "is_an_ordered_model_of_an_alloy": true, "strains_along_the_cell_vectors_in_the_plane_percent": [0.0, 0.0], "principal_strains_in_the_plane_percent": [0.0, 0.0], "strain_along_the_growth_percent": 0.19, "mean_bonds_A": {"Hf–O": 2.083}, "mean_B_O_B_angles_degrees": {"in the plane": 151.8, "across the plane": 151.9}, "electronic_permittivity_r2scan": 4.09, "share_of_exact_exchange": 0.245, "orbitals_of_the_edges_r2scan": {"valence": {"O 2p": 0.981, "Hf 5p": 0.007, "Hf 4f": 0.009}, "conduction": {"O 2p": 0.031, "Hf 5d": 0.968}}, "gap_eV": {"r²SCAN": 4.775, "HSE06": 5.863, "dielectric-dependent hybrid": 6.564, "that hybrid with spin–orbit coupling": 6.492}, "structure_before_relaxing_A": {"symbols": ["O", "O", "O", "O", "O", "O", "O", "O", "O", "O", "O", "O", "Hf", "Hf", "Hf", "Hf", "Sr", "Ca", "Sr", "Ca"], "cell": [[5.71, 0.0, 0.0], [0.0, 5.71, 0.0], [0.0, 0.0, 8.076]], "positions": [[1.28475, 1.57025, -0.201879], [4.13975, 1.28475, 0.201879], [1.57025, 4.42525, -0.201879], [4.42525, 4.13975, 0.201879], [0.28553, 0.0, 2.019], [2.56947, 2.855, 2.019], [1.28475, 1.57025, 4.239879], [4.13975, 1.28475, 3.836121], [1.57025, 4.42525, 4.239879], [4.42525, 4.13975, 3.836121], [-0.28553, 0.0, 6.057], [3.14053, 2.855, 6.057], [0.0, 0.0, 0.0], [2.855, 2.855, 0.0], [0.0, 0.0, 4.038], [2.855, 2.855, 4.038], [2.855, 0.0, 2.019], [0.0, 2.855, 2.019], [2.855, 0.0, 6.057], [0.0, 2.855, 6.057]]}, "structure_after_relaxing_A": {"symbols": ["O", "O", "O", "O", "O", "O", "O", "O", "O", "O", "O", "O", "Hf", "Hf", "Hf", "Hf", "Sr", "Ca", "Sr", "Ca"], "cell": [[5.71, 0.0, 0.0], [0.0, 5.71, 0.0], [0.0, 0.0, 8.091514]], "positions": [[1.161416, 1.694394, 7.667524], [4.02748, 1.173497, 0.265478], [1.68252, 4.536503, 7.826037], [4.548584, 4.015606, 0.42399], [0.415022, 0.261975, 2.022879], [2.334186, 2.880703, 2.022879], [1.161416, 1.694394, 4.469747], [4.02748, 1.173497, 3.78028], [1.68252, 4.536503, 4.311235], [4.548584, 4.015606, 3.621767], [5.294978, -0.261975, 6.068636], [3.375814, 2.829297, 6.068636], [0.0, 0.0, -0.0], [2.855, 2.855, -0.0], [0.0, 0.0, 4.045757], [2.855, 2.855, 4.045757], [2.888147, -0.187887, 2.022879], [-0.024605, 2.652103, 2.022879], [2.821853, 0.187887, 6.068636], [0.024605, 3.057897, 6.068636]]}}, {"material": "LaAl₀.₂₅Sc₀.₇₅O₃", "is_an_ordered_model_of_an_alloy": true, "strains_along_the_cell_vectors_in_the_plane_percent": [1.24, 1.24], "principal_strains_in_the_plane_percent": [1.24, 1.24], "strain_along_the_growth_percent": -0.75, "mean_bonds_A": {"Al–O": 1.967, "Sc–O": 2.1}, "mean_B_O_B_angles_degrees": {"in the plane": 153.1, "across the plane": 150.7}, "electronic_permittivity_r2scan": 4.58, "share_of_exact_exchange": 0.218, "orbitals_of_the_edges_r2scan": {"valence": {"O 2p": 0.975, "La 5p": 0.008, "La 5d": 0.008}, "conduction": {"O 2p": 0.031, "Sc 3d": 0.549, "La 5d": 0.126, "La 4f": 0.291}}, "gap_eV": {"r²SCAN": 4.492, "HSE06": 5.817, "dielectric-dependent hybrid": 6.242, "that hybrid with spin–orbit coupling": 6.241}, "structure_before_relaxing_A": {"symbols": ["O", "O", "O", "O", "O", "O", "O", "O", "O", "O", "O", "O", "Al", "Sc", "Sc", "Sc", "La", "La", "La", "La"], "cell": [[5.71, 0.0, 0.0], [0.0, 5.71, 0.0], [0.0, 0.0, 7.91818]], "positions": [[1.28475, 1.57025, -0.197934], [4.13975, 1.28475, 0.197934], [1.57025, 4.42525, -0.197934], [4.42525, 4.13975, 0.197934], [0.28553, 0.0, 1.979545], [2.56947, 2.855, 1.979545], [1.28475, 1.57025, 4.157024], [4.13975, 1.28475, 3.761156], [1.57025, 4.42525, 4.157024], [4.42525, 4.13975, 3.761156], [-0.28553, 0.0, 5.938635], [3.14053, 2.855, 5.938635], [0.0, 0.0, 0.0], [2.855, 2.855, 0.0], [0.0, 0.0, 3.95909], [2.855, 2.855, 3.95909], [2.855, 0.0, 1.979545], [0.0, 2.855, 1.979545], [2.855, 0.0, 5.938635], [0.0, 2.855, 5.938635]]}, "structure_after_relaxing_A": {"symbols": ["O", "O", "O", "O", "O", "O", "O", "O", "O", "O", "O", "O", "Al", "Sc", "Sc", "Sc", "La", "La", "La", "La"], "cell": [[5.71, 0.0, 0.0], [0.0, 5.71, 0.0], [0.009078, -0.010636, 7.917056]], "positions": [[1.21735, 1.531147, 7.571727], [4.188327, 1.205113, 0.352756], [1.530751, 4.49425, 7.5643], [4.501727, 4.168216, 0.345328], [0.485074, 0.117719, 1.875031], [2.342333, 3.00453, 1.968959], [1.145882, 1.707869, 4.316021], [4.005357, 1.130654, 3.574268], [1.713721, 4.56871, 4.342788], [4.573196, 3.991494, 3.601035], [5.234004, -0.128355, 6.042025], [3.376744, 2.694834, 5.948097], [-0.0, -0.0, 0.0], [2.855, 2.855, 0.0], [0.004539, -0.005318, 3.958528], [2.859539, 2.849682, 3.958528], [2.893401, -0.190904, 1.933322], [-0.03195, 2.638131, 1.934052], [2.825676, 0.180268, 5.983733], [0.041028, 3.061233, 5.983004]]}}], "superlattice": {"thicknesses_A": {"LaAl₀.₂₅Sc₀.₇₅O₃": 21.8, "Sr₀.₅Ca₀.₅HfO₃": 26.3}, "atoms_held": [1, 3, 6, 8, 11, 14, 17, 20, 23, 26, 29, 31, 34, 36, 39, 42, 45, 48, 51, 53, 56, 59, 63, 66, 70, 73, 76, 79, 82, 85, 89, 92, 95, 98, 102, 105, 108, 111, 115, 118], "structure_before_relaxing_A": {"symbols": ["O", "O", "O", "O", "O", "O", "O", "O", "O", "O", "O", "O", "O", "O", "O", "O", "O", "O", "O", "O", "O", "O", "O", "O", "O", "O", "O", "O", "O", "O", "O", "O", "O", "Al", "Al", "Al", "Sc", "Sc", "Sc", "Sc", "Sc", "Sc", "Sc", "Sc", "La", "La", "La", "La", "La", "La", "La", "La", "La", "La", "La", "O", "O", "O", "O", "O", "O", "O", "O", "O", "O", "O", "O", "O", "O", "O", "O", "O", "O", "O", "O", "O", "O", "O", "O", "O", "O", "O", "O", "O", "O", "O", "O", "O", "O", "O", "O", "O", "O", "O", "Hf", "Hf", "Hf", "Hf", "Hf", "Hf", "Hf", "Hf", "Hf", "Hf", "Hf", "Hf", "Hf", "Sr", "Sr", "Sr", "Ca", "Ca", "Ca", "Sr", "Sr", "Sr", "Sr", "Ca", "Ca", "Ca"], "cell": [[5.71, 0.0, 0.0], [0.0, 5.71, 0.0], [0.024964, -0.029249, 48.069324]], "positions": [[1.233237, 1.512534, 47.723996], [1.21735, 1.531147, 7.571727], [1.226428, 1.520511, 15.488783], [4.197405, 1.194477, 8.269812], [4.206483, 1.183841, 16.186868], [1.546638, 4.475637, 47.716569], [1.530751, 4.49425, 7.5643], [1.539829, 4.483614, 15.481356], [4.510805, 4.15758, 8.262384], [4.519883, 4.146944, 16.17944], [0.485074, 0.117719, 1.875031], [0.494152, 0.107083, 9.792087], [0.50323, 0.096447, 17.709143], [2.342333, 3.00453, 1.968959], [2.351411, 2.993894, 9.886015], [2.360489, 2.983258, 17.803071], [1.145882, 1.707869, 4.316021], [1.15496, 1.697233, 12.233077], [1.164038, 1.686597, 20.150133], [4.005357, 1.130654, 3.574268], [4.014435, 1.120018, 11.491324], [4.023513, 1.109382, 19.40838], [1.713721, 4.56871, 4.342788], [1.722799, 4.558074, 12.259844], [1.731877, 4.547438, 20.1769], [4.573196, 3.991494, 3.601035], [4.582274, 3.980858, 11.518091], [4.591352, 3.970222, 19.435147], [5.234004, 5.581645, 6.042025], [5.243082, 5.571009, 13.959081], [3.376744, 2.694834, 5.948097], [3.385822, 2.684198, 13.865153], [3.3949, 2.673562, 21.782209], [0.0, 0.0, 0.0], [0.009078, 5.699364, 7.917056], [0.018156, 5.688728, 15.834112], [2.864078, 2.844364, 7.917056], [2.873156, 2.833728, 15.834112], [0.004539, 5.704682, 3.958528], [0.013617, 5.694046, 11.875584], [0.022695, 5.68341, 19.79264], [2.859539, 2.849682, 3.958528], [2.868617, 2.839046, 11.875584], [2.877695, 2.82841, 19.79264], [2.893401, 5.519096, 1.933322], [2.902479, 5.50846, 9.850378], [2.911557, 5.497824, 17.767434], [5.67805, 2.638131, 1.934052], [5.687128, 2.627495, 9.851108], [5.696206, 2.616859, 17.768164], [2.825676, 0.180268, 5.983733], [2.834754, 0.169632, 13.900789], [0.041028, 3.061233, 5.983004], [0.050106, 3.050597, 13.90006], [0.059184, 3.039961, 21.817116], [1.18638, 1.665145, 23.370792], [1.18638, 1.665145, 31.462306], [1.18638, 1.665145, 39.55382], [4.052444, 1.144248, 24.06026], [4.052444, 1.144248, 32.151774], [4.052444, 1.144248, 40.243288], [4.02748, 1.173497, 0.265478], [1.707484, 4.507254, 23.529305], [1.707484, 4.507254, 31.620819], [1.707484, 4.507254, 39.712333], [4.573548, 3.986357, 24.218772], [4.573548, 3.986357, 32.310286], [4.573548, 3.986357, 40.4018], [4.548584, 4.015606, 0.42399], [0.439986, 0.232726, 25.817661], [0.439986, 0.232726, 33.909175], [0.439986, 0.232726, 42.000689], [2.35915, 2.851454, 25.817661], [2.35915, 2.851454, 33.909175], [2.35915, 2.851454, 42.000689], [1.18638, 1.665145, 28.264529], [1.18638, 1.665145, 36.356043], [1.18638, 1.665145, 44.447557], [4.052444, 1.144248, 27.575062], [4.052444, 1.144248, 35.666576], [4.052444, 1.144248, 43.75809], [1.707484, 4.507254, 28.106017], [1.707484, 4.507254, 36.197531], [1.707484, 4.507254, 44.289045], [4.573548, 3.986357, 27.416549], [4.573548, 3.986357, 35.508063], [4.573548, 3.986357, 43.599577], [5.319943, 5.418776, 21.771904], [5.319943, 5.418776, 29.863418], [5.319943, 5.418776, 37.954932], [5.319943, 5.418776, 46.046446], [3.400779, 2.800048, 29.863418], [3.400778, 2.800048, 37.954932], [3.400778, 2.800048, 46.046446], [0.024965, 5.680751, 23.794782], [0.024965, 5.680751, 31.886296], [0.024965, 5.680751, 39.97781], [2.879964, 2.825751, 23.794782], [2.879964, 2.825751, 31.886296], [2.879964, 2.825751, 39.97781], [2.855, 2.855, -0.0], [0.024965, 5.680751, 27.840539], [0.024965, 5.680751, 35.932053], [0.024965, 5.680751, 44.023567], [2.879964, 2.825751, 27.840539], [2.879964, 2.825751, 35.932053], [2.879964, 2.825751, 44.023567], [2.913111, 5.492864, 25.817661], [2.913112, 5.492864, 33.909175], [2.913112, 5.492864, 42.000689], [5.71036, 2.622854, 25.817661], [5.71036, 2.622854, 33.909175], [5.710359, 2.622854, 42.000689], [2.846818, 0.158638, 21.771904], [2.846818, 0.158638, 29.863418], [2.846818, 0.158638, 37.954932], [2.846818, 0.158638, 46.046446], [0.04957, 3.028648, 29.863418], [0.04957, 3.028648, 37.954932], [0.04957, 3.028648, 46.046446]]}, "structure_after_relaxing_A": {"symbols": ["O", "O", "O", "O", "O", "O", "O", "O", "O", "O", "O", "O", "O", "O", "O", "O", "O", "O", "O", "O", "O", "O", "O", "O", "O", "O", "O", "O", "O", "O", "O", "O", "O", "Al", "Al", "Al", "Sc", "Sc", "Sc", "Sc", "Sc", "Sc", "Sc", "Sc", "La", "La", "La", "La", "La", "La", "La", "La", "La", "La", "La", "O", "O", "O", "O", "O", "O", "O", "O", "O", "O", "O", "O", "O", "O", "O", "O", "O", "O", "O", "O", "O", "O", "O", "O", "O", "O", "O", "O", "O", "O", "O", "O", "O", "O", "O", "O", "O", "O", "O", "Hf", "Hf", "Hf", "Hf", "Hf", "Hf", "Hf", "Hf", "Hf", "Hf", "Hf", "Hf", "Hf", "Sr", "Sr", "Sr", "Ca", "Ca", "Ca", "Sr", "Sr", "Sr", "Sr", "Ca", "Ca", "Ca"], "cell": [[5.71, 0.0, 0.0], [0.0, 5.71, 0.0], [0.024964, -0.029249, 48.069324]], "positions": [[1.236579, 1.519103, 47.72515], [1.21735, 1.531147, 7.571727], [1.223315, 1.5216, 15.473881], [4.197405, 1.194477, 8.269812], [4.203019, 1.180451, 16.172185], [1.512574, 4.402344, 47.780602], [1.530751, 4.49425, 7.5643], [1.538797, 4.481768, 15.473107], [4.510805, 4.15758, 8.262384], [4.515421, 4.147462, 16.168422], [0.454313, 0.122692, 1.841054], [0.494152, 0.107083, 9.792087], [0.501404, 0.093701, 17.678593], [2.376034, 2.945497, 1.930918], [2.351411, 2.993894, 9.886015], [2.363597, 2.963097, 17.78792], [1.141312, 1.710495, 4.296026], [1.15496, 1.697233, 12.233077], [1.150719, 1.676285, 20.104281], [3.995753, 1.121022, 3.562492], [4.014435, 1.120018, 11.491324], [4.044383, 1.141999, 19.371818], [1.724382, 4.575236, 4.297805], [1.722799, 4.558074, 12.259844], [1.64293, 4.465084, 20.104741], [4.579566, 3.980082, 3.577532], [4.582274, 3.980858, 11.518091], [4.550491, 3.984683, 19.404263], [5.235126, 5.576226, 6.028852], [5.243082, 5.571009, 13.959081], [3.372013, 2.69576, 5.93638], [3.385822, 2.684198, 13.865153], [3.394628, 2.745346, 21.834954], [0.013408, -0.021038, -0.071786], [0.009078, 5.699364, 7.917056], [0.015293, 5.69075, 15.820833], [2.864078, 2.844364, 7.917056], [2.871361, 2.83153, 15.828937], [-0.001403, 5.705281, 3.932711], [0.013617, 5.694046, 11.875584], [0.022533, 5.677238, 19.731087], [2.864294, 2.847997, 3.945471], [2.868617, 2.839046, 11.875584], [2.865431, 2.826236, 19.779629], [2.877248, 5.53803, 1.912016], [2.902479, 5.50846, 9.850378], [2.911849, 5.497147, 17.758261], [5.671428, 2.645159, 1.882478], [5.687128, 2.627495, 9.851108], [5.69385, 2.62415, 17.75164], [2.822413, 0.178077, 5.973563], [2.834754, 0.169632, 13.900789], [0.040682, 3.058579, 5.974169], [0.050106, 3.050597, 13.90006], [0.068638, 3.050253, 21.683807], [1.209283, 1.654563, 23.412006], [1.18638, 1.665145, 31.462306], [1.185179, 1.664352, 39.56014], [4.087978, 1.183032, 24.168917], [4.052444, 1.144248, 32.151774], [4.043167, 1.139859, 40.244734], [4.169291, 1.238757, 0.300297], [1.679639, 4.481548, 23.494132], [1.707484, 4.507254, 31.620819], [1.70627, 4.5092, 39.720539], [4.574557, 3.994802, 24.239406], [4.573548, 3.986357, 32.310286], [4.573039, 3.9831, 40.416351], [4.424847, 4.184498, 0.338117], [0.469823, 0.223198, 25.847311], [0.439986, 0.232726, 33.909175], [0.421607, 0.23638, 42.032913], [2.331976, 2.884356, 25.846921], [2.35915, 2.851454, 33.909175], [2.359119, 2.853846, 42.005325], [1.187469, 1.667081, 28.281589], [1.18638, 1.665145, 36.356043], [1.169018, 1.692606, 44.464966], [4.06433, 1.162292, 27.572045], [4.052444, 1.144248, 35.666576], [4.030048, 1.13601, 43.783424], [1.703662, 4.508631, 28.143465], [1.707484, 4.507254, 36.197531], [1.699532, 4.509819, 44.313035], [4.562815, 3.999151, 27.427749], [4.573548, 3.986357, 35.508063], [4.566996, 3.99638, 43.655469], [5.286984, 5.508191, 21.826122], [5.309842, 5.419609, 29.871239], [5.319943, 5.418776, 37.954932], [5.358053, 5.493643, 46.140531], [3.408778, 2.79626, 29.870714], [3.400778, 2.800048, 37.954932], [3.405532, 2.79792, 46.027552], [0.018245, 5.692575, 23.825325], [0.024965, 5.680751, 31.886296], [0.02387, 5.683504, 40.002206], [2.890298, 2.82733, 23.84072], [2.879964, 2.825751, 31.886296], [2.880142, 2.827084, 39.978468], [2.813249, 2.845218, -0.103582], [0.026403, 5.680554, 27.857699], [0.024965, 5.680751, 35.932053], [0.014875, 5.698212, 44.103415], [2.873955, 2.831301, 27.861024], [2.879964, 2.825751, 35.932053], [2.866827, 2.820356, 44.01303], [2.912701, 5.494643, 25.851697], [2.913112, 5.492864, 33.909175], [2.906975, 5.497241, 42.018418], [5.6915, 2.607929, 25.86164], [5.71036, 2.622854, 33.909175], [5.707424, 2.629992, 42.038339], [2.830936, 0.16597, 21.704099], [2.848769, 0.164062, 29.879988], [2.846818, 0.158638, 37.954932], [2.853853, 0.098844, 46.088878], [0.051083, 3.03301, 29.882006], [0.04957, 3.028648, 37.954932], [0.050241, 3.064481, 46.091384]]}}, "run_times": ["r²SCAN relaxation of a strained layer in the DFT code, 4 runs (20 atoms): 66 to 128 s each on 16 vCPUs (AMD EPYC, Intel Xeon).", "r²SCAN bands and permittivity of a strained layer in the DFT code, 2 runs (20 atoms): 66 to 122 s each on 16 vCPUs (AMD EPYC).", "r²SCAN, HSE06, dielectric-dependent hybrid and spin–orbit levels of a strained layer in the DFT code, 2 runs (20 atoms): 254 to 328 s each on 16 vCPUs (AMD EPYC, Intel Xeon).", "r²SCAN relaxation of the superlattice (120 atoms): 366 s on 16 vCPUs (Intel Xeon)."]}